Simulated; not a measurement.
{"formula": "Na2MnAuBr6", "space_group": "P1", "property": "effective masses", "method": {"name": "r²SCAN+U+rVV10 without spin–orbit coupling or phonons, as the bare bands' conductivity masses, averaged over each edge's carriers at 300 K", "program": "The DFT code and BoltzTraP2 26.3.1", "known_error": "Our tests don't cover masses that fail their checks, or that are from a gap under 0.1 eV."}, "notes": ["These masses can depend strongly on the U, and with the same U two codes differed by a quarter in one of our tests. Real carriers in such a crystal may hop as small polarons, which are left out.", "The remaining notes are on the crystal's structure and ground state.", "In our tests on five chlorides and bromides, the gap in r²SCAN with a U was up to 1.5 eV too narrow.", "r²SCAN+U+rVV10 can choose the wrong magnetic order, or give one to a crystal that really has none."], "caution": "Some of these results are doubtful; see the notes after them.", "values": {"electron_mass_mₑ": null, "hole_mass_mₑ": null}, "structure": {"cell": {"a": 7.082, "b": 6.935, "c": 7.221, "alpha": 65.2, "beta": 63.85, "gamma": 65.12}, "sites": [["Na", "1a", 0, 0, 0], ["Na", "1a", 0.4255, 0.4837, 0.5896], ["Mn", "1a", 0.6549, 0.6854, 0.9433], ["Au", "1a", 0.2316, 0.1313, 0.2422], ["Br", "1a", 0.3172, 0.5576, 0.191], ["Br", "1a", 0.4206, 0.0392, 0.7316], ["Br", "1a", 0.5938, 0.8704, 0.2356], ["Br", "1a", 0.7771, 0.4243, 0.7296], ["Br", "1a", 0.854, 0.306, 0.2478], ["Br", "1a", 1.0007, 0.7973, 0.7222]], "relaxed_in": "r²SCAN+U+rVV10 (U = 1.7 eV on Mn)", "starting_structure": "a calculated one from the Alexandria database"}, "ground_state": {"method": "r²SCAN+U+rVV10", "program": "dft", "energy_above_hull_meV_per_atom": 123, "magnetic_order": "ferromagnetic"}, "notes_on_the_results": {"notes": ["Carrier masses, by BoltzTraP2 on the DFT code's bands in r²SCAN+U+rVV10 without spin–orbit coupling, whose gap is 0.08 eV. They are averaged over the carriers in all of a band edge's valleys at 300 K, with one relaxation time. Below, k is in the reciprocal axes of the conventional cell. The figures in these notes are only a guide, and aren't given as values.", "Electrons, whose edge lies at a point near k = (0.37, 0.15, −0.16): 0.89 mₑ at 16° from [110], 1.70 at 25° from [1−1−1] and 9.98 at 19° from [1−11], with a harmonic mean of 1.66. Their density-of-states mass, that of one band with both spins which would hold as many carriers as all their valleys do, is 2.40 mₑ. At the edge's own wavevector, the next band of its spin lies 4.00 eV higher. Among the states within 0.1 eV of the edge, that vertical distance falls to about 3.57 eV. The other spin's edge lies about 3.01 eV higher.", "Holes, whose edge lies at the zone-boundary point k = (0.5, 0.5, 0.5): 0.45 mₑ at 11° from [11−1], 2.27 at 7° from [1−1−1] and 12.3 at 6° from [1−11], with a harmonic mean of 1.10. Their density-of-states mass, that of one band with both spins which would hold as many carriers as all their valleys do, is 1.32 mₑ. At the edge's own wavevector, the next band of its spin lies 0.45 eV lower. Among the states within 0.1 eV of the edge, that vertical distance falls to about 0.22 eV. The other spin's edge lies about 0.11 eV lower.", "With a gap under 0.1 eV the masses are unsure, since a slight error in the levels could close it, or change a light mass greatly.", "The remaining notes are on the crystal's structure and ground state.", "The crystal's relaxation moved far from the starting structure."]}, "run_times": {"this_property": ["r²SCAN+U+rVV10 single point with band energies, 6 runs (10 atoms, 192 k-points, spin-polarised): from 29 s (bands at 112 k-points) to 95 s (bands at 320 k-points) on 16 vCPUs, summing to 5.7 min.", "BoltzTraP2, band interpolation and Boltzmann transport (10 atoms, 4 bands, 646 irreducible k-points): 9 s on 4 vCPUs (AMD EPYC).", "Together these used 92 vCPU-minutes."]}}